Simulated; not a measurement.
{"material": "amorphous Y₀.₇Nd₀.₃O₁.₅ on monolayer WSe₂", "family": "amorphous insulators on monolayer channels", "design": {"channel": "WSe2", "host": "Y", "guest": "Nd", "share": 0.3, "nitrogen": 0}, "what": "one periodic stack of amorphous Y₀.₇Nd₀.₃O₁.₅ and monolayer WSe₂, with two interfaces", "formula": "Nd14W12Y32H8O73Se24", "method": "A stack is periodic, with one perfect trigonal prismatic sheet of 12 formula units between the two faces of a film of the insulator. The film was melted and quenched alone by the learned potential PET-MAD, with every mass set to 25 u, and four hydrogens on each face, which extra anions balance (two H₂O in an oxide). Restraints kept it within 21 Å, the anions apart, and each hydrogen on an anion near its face. That potential, with D3's dispersion, laid the sheet on the film and set the stack's height. Then r²SCAN+rVV10 relaxed its atoms for up to about eight steps at Γ, and r²SCAN at one other k-point lined up the sheet and the film's middle by the potentials at their atoms. The insulator's edges are medians over 6 cells of the glass alone, which PET-MAD quenched and r²SCAN relaxed. They are from PBE0 with 1/ε∞ of exact exchange, in one snapshot of PET-MAD's zero-point and 300 K vibrations. The sheet is cut from the 2H crystal, as r²SCAN+rVV10 relaxes that. Its edges are the free sheet's in HSE06, each moved as spin–orbit coupling moves r²SCAN's. The code is our DFT code, but for the crystal, the spin–orbit shifts and the glass's ε∞, which are VASP's.", "check_against_measurements": {"summary": "This method failed its check, against 20 barriers for holes by photoemission on MoS₂ and WS₂ of one or more layers. A change of insulator was 1.31 eV off (root mean square), where 0.5 was allowed and predicting no change gives 1.28. The values were 1.0 eV off, and the worst, one each of TiO₂ and ZnO, 2.5 eV. Three changes of channel on silica were 0.95 eV off, against 0.57. Six conduction edges by internal photoemission were from 0.4 eV too low to 1.4 eV too high. These figures are from before hydrogen was tethered to the anions in the melt. The channel's gap, which the barrier for electrons subtracts, is unchecked, as are the density, the permittivity and the bonds.", "properties": {}}, "known_limit": "Where our DFT code holds a lanthanide's 4f shell in the core, it uses pslibrary's PAW files with an added f projector. That projector was set by agreement with VASP, so a repeat in VASP isn't wholly independent.", "caveats": ["The barriers rest on the dipoles of the film's faces, which the potential and the assumed amount of hydrogen set, and the standard errors leave that out. The potential feels no long-range field, and nothing keeps a film unpolarised. So a stack's barriers are for the film's middle, between faces whose own can differ by 2 eV. An insulator that is grown on a sheet may meet it quite differently, and its screening of the sheet's gap isn't included.", "A stack has a gap if r²SCAN gives it over 0.3 eV at its one k-point. The others are averaged in, and the mean is unsound if they are the majority.", "The learned potential treated Nd as La. DFT has Nd with its 4f shell in the core, so the edges leave out any 4f levels.", "By our own rule, a cell is partly crystallised if its cations' strongest Bragg peak is over half a perfect crystal's. Glassy ones have 0.15 to 0.4 of it, and some lie between.", "The hybrid's gaps of these glasses can miss those of real films by about 2 eV either way. Silica's is 9.9 eV against a measured 8.9 (Afanas'ev and Stesmans, 2000).", "The quick quench leaves defects in some films, such as molecules of water, or silicon with under four anions."], "this_stack": {"electron_barrier_ev": 2.584, "hole_barrier_ev": 0.97, "r2scan_gap_at_one_k_point_ev": 1.518}, "mean_of_all_stacks": {"electron_barrier_ev": 2.738, "hole_barrier_ev": 0.817, "percent_with_a_gap": 100.0}, "partly_crystallised": false, "strongest_bragg_peak_of_the_cations": 0.493, "closest_pair_across_without_hydrogen": {"atoms": "Se–O", "angstrom": 2.96}, "hydrogens_on_no_anion": 0, "oxygens_with_two_or_more_hydrogens": 0, "quench_ps": 14.7, "structure_from_learned_potential": {"lattice_angstrom": [[11.424, 0.0, 0.0], [-5.712, 9.894, 0.0], [0.0, 0.0, 25.639]], "sites_fractional": [["W", 0.1816, 0.6671, 0.0735], ["Se", 0.8512, 0.3351, 0.0088], ["Se", 0.8496, 0.3335, 0.1385], ["W", 0.3472, 0.9986, 0.072], ["Se", 0.0157, 0.6664, 0.0079], ["Se", 0.0167, 0.6689, 0.139], ["W", 0.1849, 0.1684, 0.0717], ["Se", 0.8484, 0.8346, 0.0086], ["Se", 0.85, 0.8359, 0.1383], ["W", 0.349, 0.5007, 0.0734], ["Se", 0.016, 0.1687, 0.008], ["Se", 0.0194, 0.1682, 0.1357], ["W", 0.5149, 0.8334, 0.0729], ["Se", 0.1829, 0.5012, 0.0083], ["Se", 0.183, 0.5014, 0.1387], ["W", 0.5129, 0.3325, 0.0734], ["Se", 0.1812, 0.9992, 0.0068], ["Se", 0.1811, 0.9999, 0.1359], ["W", 0.6822, 0.6708, 0.0741], ["Se", 0.3502, 0.3357, 0.0074], ["Se", 0.3484, 0.3333, 0.1383], ["W", 0.8491, 0.0006, 0.0728], ["Se", 0.5157, 0.6671, 0.0083], ["Se", 0.5144, 0.6678, 0.1385], ["W", 0.6839, 0.1678, 0.0729], ["Se", 0.3479, 0.832, 0.0078], ["Se", 0.3488, 0.8347, 0.1379], ["W", 0.8529, 0.5017, 0.0742], ["Se", 0.5159, 0.1669, 0.0084], ["Se", 0.5142, 0.1646, 0.1362], ["W", 0.0146, 0.8326, 0.0726], ["Se", 0.6836, 0.5024, 0.0121], ["Se", 0.682, 0.501, 0.138], ["W", 0.0173, 0.3362, 0.0733], ["Se", 0.6824, 0.0009, 0.0081], ["Se", 0.6819, 0.0002, 0.1377], ["Y", 0.4069, 0.7589, 0.5784], ["O", 0.2242, 0.6147, 0.53], ["O", 0.3214, 0.761, 0.2849], ["Y", 0.5714, 0.0061, 0.6628], ["Y", 0.7558, 0.0072, 0.3031], ["Y", 0.4647, 0.7585, 0.7995], ["Nd", 0.1077, 0.3077, 0.2941], ["O", 0.6091, 0.2148, 0.4771], ["Y", 0.1799, 0.7082, 0.7193], ["Y", 0.2264, 0.9826, 0.634], ["O", 0.9749, 0.4475, 0.5871], ["Y", 0.358, 0.3868, 0.6023], ["O", 0.9317, 0.4312, 0.4816], ["O", 0.8664, 0.6263, 0.577], ["Y", 0.5701, 0.3131, 0.662], ["O", 0.2227, 0.9262, 0.7518], ["Y", 0.9608, 0.3439, 0.6576], ["O", 0.746, 1.0, 0.4335], ["Y", 0.1668, 0.1507, 0.5223], ["O", 0.3035, 0.2287, 0.7727], ["O", 0.0707, 0.6154, 0.3923], ["O", 0.7354, 0.5116, 0.8181], ["Y", 0.843, 0.7368, 0.7958], ["O", 0.4407, 0.7852, 0.3989], ["Y", 0.2217, 0.3759, 0.7213], ["O", 0.2878, 0.88, 0.57], ["O", 0.3474, 0.9828, 0.4492], ["Y", 0.9792, 0.3831, 0.4024], ["O", 0.4037, 0.5766, 0.7509], ["Y", 0.8172, 0.0684, 0.7557], ["O", 0.0088, 0.4646, 0.2768], ["O", 0.4806, 0.6101, 0.5984], ["Y", 0.9282, 0.0036, 0.6325], ["O", 0.9077, 0.206, 0.3493], ["O", 0.7074, 0.3199, 0.9076], ["O", 0.163, 0.3571, 0.6384], ["Y", 0.4347, 0.073, 0.5295], ["O", 0.0542, 0.7305, 0.4887], ["O", 0.2613, 0.7255, 0.8002], ["Y", 0.2676, 0.3733, 0.4257], ["O", 0.6256, 0.774, 0.3187], ["O", 0.3319, 0.1095, 0.2462], ["O", 0.5969, 0.3067, 0.7482], ["O", 0.6195, 0.1533, 0.5871], ["O", 0.5909, 0.0393, 0.3224], ["O", 0.051, 0.2733, 0.4525], ["O", 0.868, 0.9097, 0.7439], ["Nd", 0.9309, 0.8322, 0.5052], ["Nd", 0.5661, 0.3714, 0.4209], ["Y", 0.3938, 0.984, 0.2935], ["O", 0.0707, 0.0147, 0.4542], ["O", 0.4708, 0.5276, 0.405], ["Y", 0.0806, 0.6741, 0.5701], ["Y", 0.8928, 0.5875, 0.4359], ["Nd", 0.4435, 0.3317, 0.2873], ["Y", 0.7887, 0.4321, 0.3013], ["O", 0.4364, 0.0929, 0.6762], ["O", 0.0528, 0.9618, 0.5727], ["O", 0.902, 0.9534, 0.3316], ["Nd", 0.7224, 0.0264, 0.5332], ["Y", 0.6864, 0.4873, 0.8979], ["O", 0.4791, 0.4223, 0.8758], ["O", 0.3436, 0.2377, 0.4542], ["O", 0.4477, 0.1804, 0.355], ["Nd", 0.2608, 0.7526, 0.4531], ["Nd", 0.2025, 0.8589, 0.8434], ["O", 0.6405, 0.4894, 0.3264], ["O", 0.3376, 0.4551, 0.2782], ["O", 0.1057, 0.0512, 0.674], ["O", 0.7915, 0.3993, 0.3844], ["O", 0.2165, 0.9, 0.3417], ["O", 0.8231, 0.7339, 0.4112], ["O", 0.19, 0.4681, 0.3655], ["O", 0.521, 0.859, 0.8792], ["O", 0.3252, 0.1634, 0.5754], ["O", 0.6278, 0.7036, 0.8218], ["O", 0.7129, 0.8042, 0.514], ["Y", 0.9575, 0.0791, 0.4017], ["Y", 0.7938, 0.7308, 0.3279], ["Y", 0.41, 0.1167, 0.7631], ["O", 0.0371, 0.2048, 0.753], ["O", 0.811, 0.1231, 0.6745], ["O", 0.0801, 0.4793, 0.719], ["Nd", 0.7545, 0.3826, 0.5463], ["Y", 0.0761, 0.3835, 0.5312], ["O", 0.0386, 0.9038, 0.8279], ["Y", 0.0948, 0.0433, 0.7592], ["Nd", 0.6254, 0.1168, 0.8775], ["O", 0.1809, 0.2094, 0.362], ["O", 0.4216, 0.3844, 0.6826], ["Y", 0.6695, 0.6284, 0.5649], ["Nd", 0.5693, 0.0486, 0.412], ["O", 0.8914, 0.1497, 0.2441], ["Y", 0.2484, 0.0638, 0.3965], ["O", 0.7562, 0.1867, 0.8058], ["O", 0.2613, 0.3715, 0.5231], ["O", 0.7841, 0.7773, 0.6314], ["O", 0.9142, 0.6501, 0.2933], ["Nd", 0.8288, 0.4132, 0.769], ["Y", 0.1159, 0.6913, 0.3146], ["Nd", 0.5837, 0.7161, 0.6824], ["O", 0.7991, 0.4189, 0.6731], ["O", 0.96, 0.6543, 0.7493], ["O", 0.4163, 0.0457, 0.8416], ["Y", 0.8681, 0.6491, 0.6688], ["O", 0.4999, 0.901, 0.5068], ["O", 0.8295, 0.7071, 0.8906], ["O", 0.592, 0.9067, 0.7398], ["O", 0.6249, 0.9003, 0.6071], ["O", 0.6267, 0.3097, 0.2467], ["O", 0.6934, 0.6142, 0.7219], ["O", 0.9612, 0.1482, 0.5601], ["O", 0.3775, 0.7869, 0.6628], ["Nd", 0.516, 0.4541, 0.7782], ["Y", 0.4014, 0.6452, 0.3259], ["Nd", 0.6145, 0.7521, 0.4317], ["O", 0.0892, 0.7553, 0.65], ["O", 0.579, 0.4185, 0.5894], ["O", 0.7083, 0.525, 0.4874], ["H", 0.892, 0.1255, 0.2083], ["H", 0.0086, 0.4701, 0.2391], ["H", 0.2657, 0.0728, 0.2187], ["H", 0.6107, 0.2513, 0.2173], ["H", 0.8841, 0.7904, 0.9087], ["H", 0.6489, 0.7207, 0.8584], ["H", 0.3939, 0.3503, 0.8878], ["H", 0.5171, 0.8088, 0.9099]]}, "structure_after_r2scan": {"lattice_angstrom": [[11.424, 0.0, 0.0], [-5.712, 9.894, 0.0], [0.0, 0.0, 25.639]], "sites_fractional": [["W", 0.2304, 0.6492, 0.0739], ["Se", 0.8963, 0.3162, 0.0078], ["Se", 0.8965, 0.3171, 0.139], ["W", 0.3966, 0.9806, 0.0741], ["Se", 0.064, 0.65, 0.0084], ["Se", 0.0639, 0.6491, 0.1392], ["W", 0.232, 0.15, 0.0738], ["Se", 0.8969, 0.8172, 0.0091], ["Se", 0.8978, 0.8171, 0.1402], ["W", 0.3972, 0.4822, 0.0741], ["Se", 0.0642, 0.1498, 0.0089], ["Se", 0.0664, 0.1509, 0.1386], ["W", 0.5623, 0.8146, 0.0736], ["Se", 0.2305, 0.4825, 0.0088], ["Se", 0.2301, 0.4824, 0.1393], ["W", 0.5628, 0.3146, 0.0743], ["Se", 0.2302, 0.9818, 0.0088], ["Se", 0.2294, 0.9812, 0.1386], ["W", 0.7312, 0.6523, 0.0748], ["Se", 0.398, 0.3161, 0.0085], ["Se", 0.3975, 0.3162, 0.1394], ["W", 0.8981, 0.9829, 0.0743], ["Se", 0.5639, 0.6483, 0.0086], ["Se", 0.5626, 0.6493, 0.1397], ["W", 0.7308, 0.1503, 0.0735], ["Se", 0.3963, 0.8151, 0.0083], ["Se", 0.3968, 0.8146, 0.1394], ["W", 0.8985, 0.4828, 0.0736], ["Se", 0.5624, 0.1478, 0.0086], ["Se", 0.5636, 0.1473, 0.1387], ["W", 0.0623, 0.8153, 0.074], ["Se", 0.7307, 0.4844, 0.0112], ["Se", 0.7315, 0.4835, 0.1391], ["W", 0.0628, 0.3166, 0.0738], ["Se", 0.7308, 0.9826, 0.0089], ["Se", 0.729, 0.9818, 0.1385], ["Y", 0.392, 0.7615, 0.5769], ["O", 0.209, 0.6189, 0.5285], ["O", 0.3096, 0.7775, 0.2851], ["Y", 0.5553, 0.0068, 0.6614], ["Y", 0.7536, 0.0245, 0.3038], ["Y", 0.4561, 0.7609, 0.7971], ["Nd", 0.1052, 0.3248, 0.2985], ["O", 0.5982, 0.2186, 0.4767], ["Y", 0.1638, 0.7055, 0.7176], ["Y", 0.2077, 0.984, 0.6324], ["O", 0.957, 0.4491, 0.5857], ["Y", 0.3432, 0.3899, 0.6018], ["O", 0.9202, 0.4405, 0.4804], ["O", 0.8508, 0.6311, 0.5758], ["Y", 0.5543, 0.3139, 0.6592], ["O", 0.2049, 0.9294, 0.752], ["Y", 0.945, 0.3431, 0.6555], ["O", 0.7286, 0.0098, 0.435], ["Y", 0.1528, 0.1556, 0.5222], ["O", 0.2839, 0.2344, 0.7707], ["O", 0.0652, 0.6309, 0.3927], ["O", 0.7229, 0.509, 0.8185], ["Y", 0.8227, 0.7331, 0.7951], ["O", 0.4229, 0.7916, 0.3992], ["Y", 0.2063, 0.3738, 0.7217], ["O", 0.2735, 0.8844, 0.5685], ["O", 0.3314, 0.9873, 0.4491], ["Y", 0.9703, 0.3961, 0.4011], ["O", 0.3916, 0.5795, 0.7483], ["Y", 0.8, 0.0716, 0.7549], ["O", 0.9934, 0.4701, 0.2834], ["O", 0.4656, 0.6128, 0.5984], ["Y", 0.9081, 0.004, 0.63], ["O", 0.9011, 0.2137, 0.3505], ["O", 0.6871, 0.3195, 0.9156], ["O", 0.1465, 0.3543, 0.6389], ["Y", 0.4203, 0.0797, 0.5289], ["O", 0.0393, 0.7393, 0.4885], ["O", 0.2543, 0.7285, 0.7978], ["Y", 0.2621, 0.3844, 0.4279], ["O", 0.6142, 0.7872, 0.3238], ["O", 0.3203, 0.1272, 0.248], ["O", 0.5789, 0.3099, 0.7457], ["O", 0.6079, 0.1582, 0.5854], ["O", 0.5851, 0.0497, 0.3227], ["O", 0.0405, 0.2816, 0.4504], ["O", 0.8482, 0.9102, 0.7487], ["Nd", 0.9166, 0.8398, 0.5035], ["Nd", 0.5559, 0.3753, 0.4233], ["Y", 0.3884, 0.0027, 0.2953], ["O", 0.0566, 0.0229, 0.4538], ["O", 0.4667, 0.5346, 0.4115], ["Y", 0.064, 0.6769, 0.5685], ["Y", 0.8815, 0.5969, 0.4351], ["Nd", 0.4203, 0.3379, 0.298], ["Y", 0.7668, 0.4381, 0.3028], ["O", 0.4182, 0.0931, 0.6746], ["O", 0.0367, 0.9665, 0.5718], ["O", 0.891, 0.9628, 0.3347], ["Nd", 0.7028, 0.0289, 0.5326], ["Y", 0.6656, 0.4858, 0.8968], ["O", 0.4589, 0.4022, 0.8696], ["O", 0.3315, 0.2425, 0.4562], ["O", 0.4417, 0.1811, 0.3594], ["Nd", 0.2472, 0.7607, 0.4552], ["Nd", 0.1925, 0.8646, 0.8365], ["O", 0.6235, 0.495, 0.3323], ["O", 0.329, 0.4701, 0.2777], ["O", 0.0785, 0.0397, 0.6749], ["O", 0.7813, 0.409, 0.3847], ["O", 0.201, 0.9165, 0.3378], ["O", 0.8073, 0.7464, 0.414], ["O", 0.1847, 0.4806, 0.3675], ["O", 0.5596, 0.8994, 0.8699], ["O", 0.3103, 0.1682, 0.5762], ["O", 0.5998, 0.6858, 0.8232], ["O", 0.6999, 0.8104, 0.5137], ["Y", 0.9345, 0.0836, 0.4058], ["Y", 0.7782, 0.7398, 0.3308], ["Y", 0.3908, 0.1247, 0.7597], ["O", 0.0195, 0.2032, 0.7524], ["O", 0.7949, 0.1242, 0.6736], ["O", 0.0576, 0.478, 0.7183], ["Nd", 0.7416, 0.3881, 0.5449], ["Y", 0.058, 0.3866, 0.5291], ["O", 0.0147, 0.8956, 0.8302], ["Y", 0.072, 0.0404, 0.76], ["Nd", 0.6123, 0.1324, 0.8699], ["O", 0.2022, 0.236, 0.3567], ["O", 0.4086, 0.388, 0.682], ["Y", 0.6548, 0.631, 0.5631], ["Nd", 0.5481, 0.0489, 0.4126], ["O", 0.9041, 0.1638, 0.2447], ["Y", 0.2357, 0.0716, 0.3972], ["O", 0.7472, 0.2029, 0.8011], ["O", 0.2447, 0.3758, 0.5234], ["O", 0.7664, 0.7788, 0.6311], ["O", 0.8956, 0.6564, 0.2954], ["Nd", 0.8115, 0.4195, 0.7623], ["Y", 0.1026, 0.7066, 0.3149], ["Nd", 0.5641, 0.715, 0.6798], ["O", 0.7826, 0.4234, 0.6705], ["O", 0.9468, 0.66, 0.7481], ["O", 0.4019, 0.0538, 0.8386], ["Y", 0.8535, 0.6549, 0.667], ["O", 0.4813, 0.9013, 0.5048], ["O", 0.7929, 0.7089, 0.8958], ["O", 0.5791, 0.9033, 0.7359], ["O", 0.6096, 0.9019, 0.6061], ["O", 0.5958, 0.319, 0.2496], ["O", 0.6795, 0.6172, 0.7216], ["O", 0.9401, 0.1513, 0.558], ["O", 0.3621, 0.7868, 0.6614], ["Nd", 0.5042, 0.4589, 0.7751], ["Y", 0.3887, 0.6617, 0.3258], ["Nd", 0.5996, 0.7617, 0.4321], ["O", 0.075, 0.7564, 0.6486], ["O", 0.5648, 0.421, 0.5873], ["O", 0.6989, 0.5273, 0.487], ["H", 0.9094, 0.1385, 0.2094], ["H", 0.9862, 0.4614, 0.2459], ["H", 0.2235, 0.0762, 0.2435], ["H", 0.5659, 0.2554, 0.2213], ["H", 0.8794, 0.7914, 0.8979], ["H", 0.6286, 0.7027, 0.8592], ["H", 0.3782, 0.3155, 0.8727], ["H", 0.598, 0.8656, 0.8952]]}, "definitions": "The barrier for holes is the channel's valence edge less the insulator's, and that for electrons is the insulator's conduction edge less the channel's. By our own rule, the glass's valence edge passes over one filled level for every 20 anions, which in oxides usually puts it 0.2 to 0.7 eV under the highest, and with nitrogen can put it further. Its conduction edge passes over up to as many empty levels that are spread over fewer than ten atoms.", "run_times": ["r²SCAN and HSE06 on the channel in our DFT code, 2 runs (3 to 12 atoms): 24 to 45 s each on 16 vCPUs (AMD EPYC, Intel Xeon).", "melt, quench and vibrations of the glass with PET-MAD, 6 runs (100 atoms): 1,949 to 3,194 s each on 4 vCPUs (AMD EPYC).", "r²SCAN relaxation of the glass in our DFT code, 6 runs (100 atoms): 125 to 705 s each on 16 vCPUs (AMD EPYC).", "levels of the glass in our DFT code, once with HSE06 and twice with dielectric-dependent PBE0, 6 runs (100 atoms): 237 to 841 s each on 16 vCPUs (AMD EPYC, Intel Xeon).", "melt and quench of the film with PET-MAD, 16 runs (127 atoms): 1,577 to 3,429 s each on 4 vCPUs (AMD EPYC).", "relaxation of the sheet on the film with PET-MAD and D3, 16 runs (163 atoms): 368 to 1,013 s each on 4 vCPUs (AMD EPYC).", "r²SCAN+rVV10 relaxation of the stack in our DFT code, 16 runs (163 atoms): 98 to 196 s each on 16 vCPUs (AMD EPYC, Intel Xeon)."]}